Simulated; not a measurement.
{"material": "amorphous SiO₂/largely crystalline HfO₂ with an oxide layer of 75% Ta and 25% Nb", "family": "dipole layers between amorphous silica and largely crystalline hafnia", "design": {"dopant": "Ta", "codopant": "Nb", "share": 25}, "added_cations_1e14_per_cm2": {"Nb": 1.81, "Ta": 5.44}, "method": "Learned potentials made this structure. NEP89 quenched the two films, and PET-MAD relaxed them, and then, with every mass set to 25 u, melted the middle of the stack at 5000 K, held it at 3200 K for 4.5 ps, cooled it to 1400 K in 9 ps and then to 100 K, and relaxed it. r²SCAN at 500 eV (PAW, Γ point, dipole correction) then relaxed it for up to 12 steps, towards 0.12 eV/Å. Atoms tagged 0 stayed where the potentials put them, and those tagged 2 moved as one body. The undoped stacks' and crystalline oxides' values were calculated beforehand in the DFT code, with the same PAW files. A threshold shift is the vacuum step of a blank, which is the same stack with a layer of HfO₂, less this stack's.", "check_against_measurements": "This method missed its check: for six elements, differences between mean shifts were 0.32 V off, where 0.25 was allowed and predicting no change gives 0.44. That supports a large change's direction, and not its size. The other quantities are unchecked. No measured shift was compared for Nb.", "limits": "There is no silicon channel, gate metal or fixed charge, and the layer was put at the interface by hand. The potentials have no explicit long-range electrostatics. PET-MAD's energies favour large dipoles more than r²SCAN's do, so it probably exaggerates differences between layers. The slab's free faces can set its gap. The melt's height is fixed by an assumed volume for each oxide, which the added thickness mostly repeats.", "note": "This is one small glass. Its step scatters from glass to glass by 0.6 to 1.2 V, depending on the layer, so only the mean of many is a prediction. A state's shares are as the DFT code divides it among the atoms, and another division would give other shares.", "zero_of_the_shifts": "The blank only adds HfO₂ to HfO₂, which should shift nothing, yet its vacuum step lies 0.26 ± 0.05 V from that of the stack with no layer, for an unknown cause. So the zero of these shifts is unsure by about that much, and those from the blank were mostly more negative than the measured ones. This layer's mean shift is negative from the blank and positive from the stack with no layer, so the calculation doesn't show which way it moves a threshold.", "threshold_shift_of_all_cells_V": {"mean": -0.196, "standard_error": 0.076, "cells": 127, "mean_from_the_stack_with_no_layer": 0.067}, "r2SCAN": {"vacuum_step_hafnia_less_silica_eV": -1.554, "slab_gap_eV": 3.872, "highest_filled_state_shares": {"O": 0.94, "Si": 0.01, "Hf": 0.01, "Ta": 0.03, "Nb": 0.01}, "lowest_empty_state_shares": {"O": 0.34, "Si": 0.0, "Hf": 0.04, "Ta": 0.34, "Nb": 0.27}, "threshold_shift_V": -0.149, "largest_force_left_eV_per_angstrom": 0.076, "dopants": {"Nb": {"effective_coordination_number": 4.98, "oxygen_bond_angstrom": 1.937, "share_of_its_oxygens_on_Si": 0.09, "share_of_its_oxygens_on_Hf": 0.45}, "Ta": {"effective_coordination_number": 4.54, "oxygen_bond_angstrom": 1.914, "share_of_its_oxygens_on_Si": 0.26, "share_of_its_oxygens_on_Hf": 0.26}}, "Si_O_Si_bridges": 43, "oxygens_on_one_Si": 10, "O_O_bonds": 0}, "structure_from_the_learned_potentials": {"cell_angstrom": [10.5, 10.5, 30.0], "elements": "O O O O O Si Si Si Si O Si Si O O O O O O O O Si Si O O Si Si O O O O Si O O Si Si O O Si O O Si Si Si Si O Si O O O O O O Si Si O O O Si O O O O O Si O O O O O Si O O Hf O Hf Hf Hf Hf O O O O O O O O O O O Hf O O O O O O O O O O O O O O Hf Hf Hf O O O O O Hf Hf Hf O O O O O Hf Hf Hf Hf Hf Hf O Hf O Hf Hf O O O O O Hf Hf O O Hf O O O O O O O O O O Ta O Nb O O Ta Ta O O O Ta Nb O O O O Ta O O Ta O", "tags": "0110100111100100111001010110001111000011111110111000011100000000001110012211112111212112212221211212122112122121212112121221222211221111212221121111111111111111111111111111", "positions_angstrom": [[1.5, 6.109, 8.709], [0.141, 1.701, 11.764], [9.468, 9.877, 12.004], [9.453, 1.032, 5.382], [8.35, 7.648, 11.415], [4.208, 8.184, 6.387], [9.647, 2.476, 6.177], [8.806, 5.068, 13.526], [9.797, 8.367, 11.513], [3.949, 9.262, 10.733], [7.426, 4.169, 9.685], [3.072, 6.487, 8.575], [7.533, 4.379, 8.078], [1.228, 8.165, 15.186], [8.498, 3.562, 5.763], [2.8, 2.696, 7.701], [2.198, 1.524, 9.983], [0.996, 3.814, 10.545], [5.672, 7.385, 11.707], [9.347, 2.106, 7.74], [7.524, 4.675, 6.492], [10.048, 4.506, 10.751], [7.769, 8.031, 7.82], [2.384, 2.483, 12.491], [6.704, 9.218, 7.85], [0.142, 6.923, 9.058], [8.378, 3.592, 14.05], [3.265, 4.152, 5.617], [8.193, 6.123, 6.107], [9.105, 8.671, 5.58], [1.501, 2.395, 11.148], [5.882, 2.614, 12.896], [9.185, 0.626, 9.851], [6.459, 2.002, 11.498], [9.963, 10.041, 5.893], [0.976, 9.902, 5.374], [5.645, 8.907, 6.665], [2.952, 1.328, 8.565], [5.701, 0.646, 11.117], [4.399, 7.148, 17.278], [7.105, 6.632, 11.624], [4.141, 7.696, 11.216], [9.303, 0.85, 11.423], [5.479, 9.891, 19.736], [8.836, 3.566, 10.245], [2.338, 2.895, 6.144], [7.982, 1.596, 11.968], [3.748, 6.678, 10.024], [7.025, 5.566, 10.394], [3.351, 7.867, 7.74], [0.69, 3.065, 6.012], [9.98, 10.101, 7.515], [4.397, 5.188, 6.255], [4.997, 10.241, 9.994], [5.986, 9.181, 9.287], [7.466, 5.833, 13.008], [5.934, 4.643, 6.052], [2.359, 10.478, 5.989], [3.961, 5.355, 7.823], [3.424, 9.337, 5.567], [2.252, 0.192, 7.621], [2.692, 1.472, 5.394], [4.458, 0.77, 8.829], [8.807, 7.499, 6.714], [10.143, 7.243, 7.577], [4.354, 6.725, 5.64], [0.049, 8.221, 10.039], [9.809, 5.792, 9.824], [6.397, 3.012, 10.223], [9.003, 0.622, 8.297], [7.481, 0.161, 7.867], [0.383, 7.899, 12.602], [3.86, 4.994, 24.197], [5.01, 3.243, 24.622], [8.014, 8.385, 20.536], [5.4, 3.316, 19.397], [0.12, 6.66, 19.236], [0.116, 10.258, 19.08], [10.26, 3.252, 24.626], [2.771, 9.386, 17.198], [2.123, 5.917, 16.164], [1.438, 3.108, 20.778], [2.568, 3.25, 24.573], [10.141, 6.666, 17.133], [5.33, 4.994, 22.808], [9.416, 4.993, 19.039], [6.554, 10.452, 20.856], [5.329, 8.496, 22.806], [10.256, 10.252, 24.621], [3.354, 0.75, 17.208], [7.814, 10.25, 24.572], [7.856, 8.5, 22.614], [5.331, 1.497, 22.803], [0.99, 3.679, 14.541], [2.565, 10.247, 24.569], [9.108, 10.177, 20.573], [7.157, 6.976, 17.321], [2.609, 1.502, 22.614], [1.955, 10.441, 13.417], [2.607, 8.501, 22.609], [10.266, 1.052, 14.445], [5.007, 10.246, 24.619], [5.005, 6.744, 24.621], [9.257, 6.797, 20.763], [5.55, 6.558, 18.772], [1.195, 10.252, 23.096], [2.773, 1.572, 20.426], [7.858, 4.998, 22.617], [10.256, 6.749, 24.622], [4.255, 4.909, 18.897], [7.813, 6.753, 24.572], [3.934, 7.001, 20.189], [6.449, 3.246, 23.096], [8.136, 1.564, 20.427], [1.198, 3.253, 23.098], [1.682, 1.108, 18.722], [6.733, 6.64, 20.956], [7.86, 1.502, 22.615], [9.211, 3.253, 20.771], [7.817, 3.25, 24.573], [2.92, 5.101, 20.43], [3.858, 8.495, 24.195], [9.108, 8.499, 24.2], [8.044, 4.99, 20.528], [6.444, 6.746, 23.097], [9.111, 4.999, 24.201], [2.564, 6.751, 24.565], [3.863, 1.496, 24.197], [1.481, 6.733, 21.007], [0.096, 3.367, 19.156], [6.446, 10.248, 23.096], [0.079, 8.501, 22.81], [3.98, 3.287, 20.872], [6.7, 3.21, 20.992], [1.458, 10.312, 20.939], [1.234, 8.429, 19.086], [9.112, 1.501, 24.201], [2.598, 8.47, 20.544], [0.081, 1.505, 22.81], [2.609, 4.996, 22.612], [1.194, 6.75, 23.093], [3.962, 2.023, 18.718], [6.184, 2.853, 16.006], [0.079, 5.0, 22.808], [5.26, 10.448, 18.26], [1.46, 5.091, 19.081], [3.671, 8.294, 14.67], [4.972, 0.697, 16.04], [7.314, 0.564, 14.62], [10.294, 10.122, 17.057], [2.397, 1.619, 15.657], [0.531, 5.003, 15.849], [6.846, 1.871, 18.766], [6.575, 0.915, 17.008], [9.846, 4.906, 12.293], [7.623, 9.837, 17.103], [8.652, 7.909, 16.927], [1.471, 1.827, 14.096], [3.996, 10.041, 20.4], [9.626, 1.568, 18.999], [6.723, 4.874, 18.99], [6.993, 2.394, 14.452], [2.963, 7.765, 16.247], [0.23, 3.731, 17.129], [9.579, 5.737, 14.768], [8.821, 8.73, 15.217], [6.216, 8.472, 19.441], [9.146, 0.128, 15.662], [3.039, 7.523, 12.357], [8.39, 1.695, 16.455], [1.935, 8.59, 13.539], [9.162, 8.389, 18.778]]}, "structure_after_r2SCAN": {"cell_angstrom": [10.5, 10.5, 30.0], "elements": "O O O O O Si Si Si Si O Si Si O O O O O O O O Si Si O O Si Si O O O O Si O O Si Si O O Si O O Si Si Si Si O Si O O O O O O Si Si O O O Si O O O O O Si O O O O O Si O O Hf O Hf Hf Hf Hf O O O O O O O O O O O Hf O O O O O O O O O O O O O O Hf Hf Hf O O O O O Hf Hf Hf O O O O O Hf Hf Hf Hf Hf Hf O Hf O Hf Hf O O O O O Hf Hf O O Hf O O O O O O O O O O Ta O Nb O O Ta Ta O O O Ta Nb O O O O Ta O O Ta O", "tags": "0110100111100100111001010110001111000011111110111000011100000000001110012211112111212112212221211212122112122121212112121221222211221111212221121111111111111111111111111111", "positions_angstrom": [[1.5, 6.109, 8.709], [0.125, 1.555, 11.835], [9.376, 9.771, 12.0], [9.453, 1.032, 5.382], [8.296, 7.532, 11.427], [4.208, 8.184, 6.387], [9.647, 2.476, 6.177], [8.67, 4.917, 13.541], [9.729, 8.266, 11.514], [3.922, 9.226, 10.71], [7.401, 4.119, 9.675], [3.072, 6.487, 8.575], [7.533, 4.379, 8.078], [1.04, 7.975, 15.2], [8.498, 3.562, 5.763], [2.8, 2.696, 7.701], [2.206, 1.504, 10.006], [0.96, 3.719, 10.654], [5.63, 7.339, 11.718], [9.347, 2.106, 7.74], [7.524, 4.675, 6.492], [10.014, 4.434, 10.781], [7.769, 8.031, 7.82], [2.312, 2.33, 12.607], [6.704, 9.218, 7.85], [0.125, 6.885, 9.061], [8.243, 3.45, 14.095], [3.265, 4.152, 5.617], [8.193, 6.123, 6.107], [9.105, 8.671, 5.58], [1.481, 2.29, 11.223], [5.847, 2.517, 12.889], [9.23, 0.586, 9.844], [6.441, 1.943, 11.485], [9.963, 10.041, 5.893], [0.976, 9.902, 5.374], [5.645, 8.907, 6.665], [2.952, 1.328, 8.565], [5.686, 0.585, 11.112], [4.104, 6.86, 17.361], [7.036, 6.544, 11.638], [4.109, 7.668, 11.217], [9.272, 0.751, 11.425], [5.095, 9.678, 19.837], [8.815, 3.515, 10.215], [2.338, 2.895, 6.144], [7.968, 1.545, 11.929], [3.74, 6.649, 10.024], [6.975, 5.501, 10.391], [3.351, 7.867, 7.74], [0.69, 3.065, 6.012], [9.98, 10.101, 7.515], [4.397, 5.188, 6.255], [4.973, 10.208, 9.981], [5.978, 9.16, 9.279], [7.352, 5.709, 13.011], [5.934, 4.643, 6.052], [2.359, 10.478, 5.989], [3.961, 5.355, 7.823], [3.424, 9.337, 5.567], [2.252, 0.192, 7.621], [2.692, 1.472, 5.394], [4.458, 0.77, 8.829], [8.807, 7.499, 6.714], [10.143, 7.243, 7.577], [4.354, 6.725, 5.64], [-0.011, 8.177, 10.045], [9.842, 5.731, 9.852], [6.375, 2.955, 10.208], [9.003, 0.622, 8.297], [7.481, 0.161, 7.867], [0.292, 7.752, 12.602], [3.438, 4.754, 24.293], [4.588, 3.003, 24.718], [7.628, 8.15, 20.633], [5.008, 3.084, 19.515], [-0.257, 6.428, 19.344], [-0.271, 9.999, 19.154], [9.838, 3.013, 24.722], [2.524, 9.113, 17.288], [1.841, 5.665, 16.261], [1.03, 2.839, 20.844], [2.146, 3.011, 24.669], [9.84, 6.453, 17.235], [4.909, 4.754, 22.904], [9.033, 4.773, 19.135], [6.152, 10.253, 20.956], [4.908, 8.256, 22.902], [9.835, 10.012, 24.717], [3.079, 0.485, 17.312], [7.393, 10.01, 24.668], [7.435, 8.26, 22.71], [4.909, 1.258, 22.899], [0.756, 3.435, 14.65], [2.143, 10.008, 24.665], [8.707, 9.943, 20.675], [6.889, 6.789, 17.486], [2.187, 1.263, 22.71], [1.85, 10.249, 13.466], [2.186, 8.262, 22.705], [10.141, 0.764, 14.555], [4.585, 10.007, 24.714], [4.583, 6.505, 24.717], [8.857, 6.565, 20.868], [5.203, 6.319, 18.888], [0.774, 10.013, 23.192], [2.366, 1.325, 20.508], [7.436, 4.759, 22.712], [9.834, 6.509, 24.718], [3.886, 4.684, 19.031], [7.391, 6.513, 24.668], [3.54, 6.772, 20.29], [6.027, 3.007, 23.192], [7.769, 1.33, 20.532], [0.777, 3.013, 23.194], [1.36, 0.76, 18.781], [6.328, 6.395, 21.041], [7.438, 1.262, 22.711], [8.82, 3.024, 20.86], [7.395, 3.01, 24.669], [2.535, 4.872, 20.537], [3.436, 8.256, 24.29], [8.686, 8.26, 24.296], [7.657, 4.755, 20.624], [6.023, 6.506, 23.193], [8.689, 4.759, 24.296], [2.142, 6.512, 24.661], [3.441, 1.256, 24.293], [1.079, 6.503, 21.103], [-0.301, 3.15, 19.23], [6.024, 10.008, 23.192], [-0.342, 8.262, 22.906], [3.58, 3.043, 20.985], [6.306, 2.973, 21.097], [1.05, 10.071, 21.036], [0.877, 8.184, 19.164], [8.69, 1.262, 24.297], [2.208, 8.236, 20.64], [-0.341, 1.265, 22.906], [2.187, 4.756, 22.708], [0.772, 6.51, 23.189], [3.579, 1.812, 18.809], [5.959, 2.574, 15.972], [-0.343, 4.761, 22.904], [4.94, 10.28, 18.377], [1.085, 4.853, 19.192], [3.496, 8.019, 14.763], [4.729, 0.437, 16.124], [7.262, 0.346, 14.397], [9.867, 9.768, 17.135], [2.222, 1.389, 15.722], [0.255, 4.77, 15.941], [6.524, 1.688, 18.844], [6.288, 0.74, 17.093], [9.731, 4.782, 12.325], [7.268, 9.639, 17.102], [8.37, 7.722, 17.019], [1.312, 1.626, 14.16], [3.602, 9.803, 20.478], [9.274, 1.32, 19.095], [6.354, 4.621, 19.078], [6.9, 2.182, 14.467], [2.694, 7.51, 16.304], [-0.126, 3.508, 17.22], [9.418, 5.588, 14.801], [8.499, 8.457, 15.263], [5.816, 8.254, 19.56], [8.858, -0.142, 15.616], [3.002, 7.479, 12.349], [8.109, 1.445, 16.408], [1.834, 8.414, 13.574], [8.805, 8.171, 18.907]]}, "run_times": ["melt and quench of 2 cells with the learned potential PET-MAD, 64 runs (172 atoms): 3,466 to 6,627 s each on 4 vCPUs (AMD EPYC, Intel Xeon).", "r²SCAN relaxation, 128 runs (172 atoms): 137 to 808 s each on 16 vCPUs (AMD EPYC, Intel Xeon).", "HSE06 single point, 4 runs (172 atoms): 474 to 618 s each on 16 vCPUs (AMD EPYC)."]}